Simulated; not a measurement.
{"defect": "a vacancy of O", "place": "3.2 Å into the amorphous HfO₂ from interface 1, the upper (110) face of GaAs under HfO₂", "stack": "HfO₂ on GaAs(110)", "series": ["the O vacancy in a stack of HfO₂ on GaAs(110), by its depth at interface 1, the upper (110) face of GaAs under HfO₂"], "model": "The clean cell has 217 atoms and is 11.3 × 12.0 Å in the plane. It repeats 16 Å of GaAs and 11 Å of amorphous HfO₂, with no vacuum. The cell is a periodic stack of 16 Å of GaAs(110), at its own r²SCAN lattice in the plane, and 11 Å of amorphous HfO₂, of about 9.7 g/cm³. The channel's two faces have 10 As–Hf, 10 Ga–O, 2 Ga–H and 2 As–H bonds. The film has just enough oxygen to close every shell. The learned potentials NEP89 and PET-MAD melted the film and cooled it over about 160 ps, with restraints that kept the faces' chosen bonds, the layers and a small dipole, and kept it from crystallising. It was chosen from several such quenches for a clean gap and a weak field in the channel, in r²SCAN. r²SCAN made and undid 12 defects in it, to let it settle, and relaxed its atoms and its period. A real interface has many local structures, and this is only one model. Its faces' As was allowed to bond to the film's metal but not to O, which sets a large dipole. One As atom there is threefold. In HSE06 the film's bands, and probably its defects' levels with them, lie 1.1 eV lower against the channel than on a cation-terminated (001) face, and the barrier for electrons is 1.0 eV in place of 2.1.", "method": "Plane-wave PAW DFT in our DFT code, with waves that fade out about a cutoff of 510 eV and end at 561, the one k-point (¼, ¼, ¼) and 0.01 eV of Gaussian smearing. The meta-GGA r²SCAN and the screened hybrid HSE06 each relaxed all the atoms, at a fixed lattice. The learned potential PET-MAD, which knows no charge, relaxed 40 starts near this site and proposed 10 forms. Rough neutral single points, and then the relaxed states' orbitals, suggested which charges could be stable with the Fermi level between about -1.6 and 2.1 eV on HSE06's scale below. No charge past ±4 was tried, nor past ±2 in a cell that differs from the clean one only by an O atom or an added H. r²SCAN relaxed the likeliest forms, and some that were built by rule, with the charge +2, +1 or 0. In each charge that it held, it also relaxed any new form among the lowest two that another learned potential found from those forms and 32 or more distortions. That search had two rounds, whose starts and forms are counted together, repeats included. The second had more and other distortions, and handed up to twice as many forms to r²SCAN. HSE06 relaxed the lowest of them and further starts, with the charge +2, +1, 0 or −1. Each charge's lowest state was then solved again, in every functional, with a free spin and a search for lower electronic states. A charge counts only if it stays at the defect. Its periodic images are removed by this study's own solution of Komsa and Pasquarello's model, with a Gaussian charge and a fitted dipole between layers of calculated permittivity, lined up at the far atoms. As a check, HSE06 relaxed each state again in a cell of twice the area, without that search. A layer's band edges are calculated apart, in the same functional on a k-mesh, and lined up by the potential at its inner atoms. They are the bulk material's, and lack a thin layer's confinement, though a monolayer's are those of the lone sheet. A crystal's have r²SCAN's shift from spin–orbit coupling, which nothing else has, and a glass's lie in the tails of its bands. No energy has vibrations or temperature.", "known_errors": "Against 10 measured levels of dangling bonds at Si and SiC under SiO₂, HSE06 was 0.58 eV off on average (28% of the gap). That failed our check, as it did no better between like cases than predicting no change. On Si its +1/0 levels were on average 0.31 eV too low (28%), and its 0/−1 levels 0.13 eV too high (12%). On SiC those of a C adatom over a second-layer C, which may not be the measured centre, were 2.01 eV too high (62%). Against 46 measured levels of main-group defects in bulk crystals, placed in the middle of such stacks' channels, HSE06 gave a value for 43, and was 0.13 eV off on average (7% of the gap). That missed our marks, but beat predicting no change between like cases. Against 24 measured levels of transition metals placed likewise, HSE06 was 0.18 eV off on average (13% of the gap). That passed our check. Against 9 measured levels in insulators, which are less surely assigned, HSE06 gave a value for 7, and was 0.54 eV off on average (8% of the insulator's calculated gap), mostly too low. That missed our marks, but beat predicting no change between like cases. Against 36 measured valence offsets at insulators, HSE06 was 0.73 eV off on average (36% of their size), mostly too low. That missed our marks, but beat predicting no change between like cases. HSE06's isotropic hyperfine couplings were a median of 22% from 9 measured ones. That missed our marks, but beat predicting no change between like cases. This stack's HSE06 barrier for holes from GaAs into amorphous HfO₂, as a mean over its interfaces, is 0.92 eV (38%) over the median of 3 laboratories' measurements, which span 0.8 eV. This stack's HSE06 barrier for electrons from the valence edge of GaAs into amorphous HfO₂, as a mean over its interfaces, is 1.04 eV (32%) under one laboratory's measurement. A 4×4 k-mesh moved r²SCAN's formation energies of seven defects by up to 0.03 eV (about 1%) in a stack on Si that is 12 Å wide, and a Si vacancy's by 0.18 eV (about 5%) in one of 11 Å. The search for forms had one round unless the method says two, and it can miss a lower one, above all in a glass. After one round, a harder search put some charge over 0.1 eV lower in r²SCAN in 18 of 70 random defects, by 0.55 eV on average (19% of those formation energies) and up to 1.3. After two, a third round did so in 8 of 50 others, by 0.47 eV on average (23% of those formation energies) and up to 1.0. A state with fewer than two unpaired electrons had our DFT code's light search for lower electronic states, and its standard one lowered none of 180 such states. In 139 defects, VASP's r²SCAN levels on the same structures differed by 0.02 eV on average (0.8% of the first layer's HSE06 gap).", "notes": ["No vacancy was annealed. An ionic glass can close up around an ionised one, so charge +2 may reach lower forms, which would raise its levels. In two bulk cells of amorphous IGZO, anneals gained 0.5 to 0.9 eV, though much of that may have been the glass's own ageing.", "The defect may have further levels in its own layer's wider gap, since a charge whose orbital lies in the bands of GaAs can't be kept on it here."], "conventions": "Edges, levels and orbitals count from each functional's own valence edge of GaAs, where that layer comes nearest to the defect. A formation energy has the Fermi level there, and exchanges atoms with O₂ molecules. Atoms keep their numbers in the clean stack. The near atoms' places count from the defect's centre, with z across the layers. Each is at its periodic image nearest that, so a bond may cross the cell's edge. An IAO charge is an atom's charge in our DFT code's intrinsic atomic orbitals. A distortion includes any shift of whole layers against each other, which so small a cell can exaggerate.", "the_site_in_the_clean_stack_in_HSE06": {"atoms": [{"atom": "O156", "bonds_angstrom": ["Hf 2.119", "Hf 2.238", "Hf 2.254", "Hf 2.595"], "bond_angles_degrees": [92.7, 95.8, 98.2, 98.5, 127.0, 131.5], "iao_charge": -0.84}], "distances_between_its_neighbours_angstrom": [3.29, 3.43, 3.59, 3.68, 3.99, 4.02]}, "band_edges_eV": {"HSE06": {"GaAs": {"valence": 0.0, "conduction": 1.25}, "amorphous HfO₂": {"valence": -3.44, "conduction": 2.11}}, "HISS": {"GaAs": {"valence": 0.0, "conduction": 1.62}, "amorphous HfO₂": {"valence": -3.9, "conduction": 2.46}}, "TASK": {"GaAs": {"valence": 0.0, "conduction": 1.56}, "amorphous HfO₂": {"valence": -3.1, "conduction": 2.22}}, "r²SCAN": {"GaAs": {"valence": 0.0, "conduction": 0.85}, "amorphous HfO₂": {"valence": -2.9, "conduction": 1.55}}, "G₀W₀ from HSE06, in the bulk crystal, on HSE06's scale, with no like correction to the defect's levels": {"known_error": "G₀W₀'s edges aren't shown to be better than the hybrids'. It has no vertex terms or vibrations, its gap of Si is 1.41 eV, or 26% over the 1.12 measured at room temperature, and a start from r²SCAN made seven crystals' gaps 6 to 15% narrower.", "GaAs": {"valence": -0.58, "conduction": 0.91}}}, "lowest held charges as the Fermi level rises through the gap of GaAs": {"HSE06": ["+2", "+1", "0"], "HISS": ["+2", "+1", "0"], "TASK": ["+2", "+1", "0"], "r²SCAN": ["+2", "+1", "0"]}, "charge_transition_levels": [{"charges": "+2/+1", "eV": {"HSE06": 0.37, "HISS": 0.49, "TASK": 0.48, "r²SCAN": 0.12}, "against GaAs": {"in the gap": ["HSE06", "HISS", "TASK", "r²SCAN"]}, "in_HSE06": {"both_charges_can_be_the_lowest": true, "mass_weighted_distortion_angstrom_root_u": 5.8, "from the edges of GaAs, eV": {"over_valence": 0.37, "under_conduction": 0.88}, "from the edges of amorphous HfO₂, eV": {"over_valence": 3.81, "under_conduction": 1.74}, "at the fixed atoms of charge +2": {"vertical_level_eV": 1.4, "relaxation_energy_eV": 1.03}, "eV in a cell of twice the area": 0.42}}, {"charges": "+1/0", "eV": {"HSE06": 0.45, "HISS": 0.63, "TASK": 0.53, "r²SCAN": 0.25}, "against GaAs": {"in the gap": ["HSE06", "HISS", "TASK", "r²SCAN"]}, "in_HSE06": {"both_charges_can_be_the_lowest": true, "mass_weighted_distortion_angstrom_root_u": 5.4, "from the edges of GaAs, eV": {"over_valence": 0.45, "under_conduction": 0.8}, "from the edges of amorphous HfO₂, eV": {"over_valence": 3.89, "under_conduction": 1.67}, "at the fixed atoms of charge +1": {"vertical_level_eV": 1.39, "relaxation_energy_eV": 0.95}, "at the fixed atoms of charge 0": {"vertical_level_eV": -0.46, "relaxation_energy_eV": 0.9}, "eV in a cell of twice the area": 0.45}}], "U = E(q+1) + E(q−1) − 2E(q), in eV, by q": {"+1": {"HSE06": 0.08, "HISS": 0.13, "TASK": 0.05, "r²SCAN": 0.13}}, "charge_states": [{"charge": "+2", "formation_energy_eV": {"HSE06": 5.46, "HISS": 5.57, "r²SCAN": 6.19}, "in_HSE06": {"net_spin_moment_mu_B": 0, "atoms": [{"atom": "Hf213", "bonds_angstrom": {"O111": 2.011, "O206": 2.016, "O211": 2.04, "O210": 2.076, "O217": 2.152, "O157": 2.322}, "iao_charge": 1.52, "iao_charge_in_the_clean_stack": 1.54}, {"atom": "Hf208", "bonds_angstrom": {"O112": 1.884, "O122": 2.05, "O99": 2.073, "O206": 2.114, "As95": 2.798}, "iao_charge": 1.47, "iao_charge_in_the_clean_stack": 1.53}, {"atom": "Hf169", "bonds_angstrom": {"O175": 2.016, "O98": 2.02, "O139": 2.07, "O188": 2.096, "O119": 2.123, "O134": 2.233}, "iao_charge": 1.56, "iao_charge_in_the_clean_stack": 1.58}, {"atom": "Hf128", "bonds_angstrom": {"O134": 2.024, "O210": 2.026, "O121": 2.042, "O129": 2.045, "O122": 2.12, "O171": 2.557}, "iao_charge": 1.55, "iao_charge_in_the_clean_stack": 1.56}], "distances_across_the_defect_angstrom": {"Hf213–Hf208": 3.75, "Hf213–Hf128": 3.76, "Hf208–Hf128": 3.94, "Hf169–Hf128": 4.0, "Hf208–Hf169": 4.61, "Hf213–Hf169": 4.68}, "new_bonds_angstrom": {"O157–Hf213": 2.32}, "largest_move_of_a_host_atom_angstrom": {"within 5 Å": 0.4, "beyond": 0.17}, "localised_orbitals": [{"eV": 1.31, "spin": "both", "filling": 0.0, "share_on_the_near_atoms": 0.75, "largest_shares": {"Hf169": 0.14, "Hf213": 0.1, "Hf208": 0.07, "O111": 0.06}}], "included_correction_for_periodic_images_eV": 0.16, "near_atoms_angstrom": {"O122": [-2.12, 0.17, -0.74], "O134": [-0.47, 2.36, 0.41], "Hf213": [0.09, -1.61, 1.89], "O210": [-1.17, -0.01, 2.25], "O111": [1.93, -1.2, 1.17], "O206": [-0.81, -2.42, 0.28], "Hf169": [1.43, 2.03, -0.72], "Hf208": [-1.36, -1.54, -1.57], "Hf128": [-2.1, 1.33, 1.04], "O139": [2.67, 0.44, -1.18], "O98": [0.08, 2.34, -2.19], "O188": [1.94, 2.36, 1.29], "O99": [0.31, -2.45, -2.39], "Hf191": [3.6, -1.08, -0.22], "O171": [-2.79, 2.81, -0.93], "O166": [-3.81, -1.17, 1.05], "O211": [1.09, -1.58, 3.67], "O112": [-2.9, -2.63, -1.6], "O217": [-1.44, -2.47, 3.13], "O119": [1.05, 4.11, -0.48], "As95": [-1.64, -0.24, -4.03], "O121": [-4.12, 1.33, 0.78], "O129": [-2.43, 2.85, 2.36], "O175": [3.16, 2.92, -1.25], "O157": [0.57, -3.85, 2.27]}}, "change of HSE06's formation energy in a cell of twice the area, eV": -0.06}, {"charge": "+1", "formation_energy_eV": {"HSE06": 5.83, "HISS": 6.07, "r²SCAN": 6.31}, "in_HSE06": {"net_spin_moment_mu_B": 1, "atoms": [{"atom": "Hf213", "bonds_angstrom": {"O206": 1.998, "O111": 2.04, "O211": 2.068, "O210": 2.079, "O217": 2.177, "O157": 2.665}, "iao_charge": 1.38, "iao_charge_in_the_clean_stack": 1.54}, {"atom": "Hf208", "bonds_angstrom": {"O112": 1.913, "O122": 2.064, "O99": 2.083, "O206": 2.104, "As95": 2.846}, "iao_charge": 1.4, "iao_charge_in_the_clean_stack": 1.53}, {"atom": "Hf169", "bonds_angstrom": {"O98": 2.028, "O175": 2.052, "O139": 2.092, "O188": 2.093, "O119": 2.178, "O134": 2.237}, "iao_charge": 1.47, "iao_charge_in_the_clean_stack": 1.58}, {"atom": "Hf128", "bonds_angstrom": {"O134": 2.013, "O210": 2.019, "O121": 2.054, "O129": 2.071, "O122": 2.109, "O171": 2.576}, "iao_charge": 1.5, "iao_charge_in_the_clean_stack": 1.56}], "distances_across_the_defect_angstrom": {"Hf213–Hf208": 3.53, "Hf213–Hf128": 3.57, "Hf208–Hf128": 3.8, "Hf169–Hf128": 3.89, "Hf213–Hf169": 4.35, "Hf208–Hf169": 4.36}, "largest_move_of_a_host_atom_angstrom": {"within 5 Å": 0.21, "beyond": 0.08}, "hirshfeld_spins": {"Hf213": 0.26, "Hf208": 0.19, "Hf169": 0.18, "Hf128": 0.08}, "hyperfine_couplings_MHz": [{"atom": "Hf213", "isotope": "Hf-177", "isotropic": 97.6, "principal_values": [89.1, 89.8, 113.9]}, {"atom": "Hf169", "isotope": "Hf-177", "isotropic": 71.1, "principal_values": [63.8, 66.1, 83.5]}, {"atom": "Hf208", "isotope": "Hf-177", "isotropic": 37.3, "principal_values": [29.6, 31.2, 51.1]}, {"atom": "O122", "isotope": "O-17", "isotropic": -20.9, "principal_values": [-31.0, -16.0, -15.6]}], "localised_orbitals": [{"eV": -0.54, "spin": "up", "filling": 1.0, "share_on_the_near_atoms": 0.84, "largest_shares": {"Hf213": 0.19, "Hf208": 0.13, "Hf169": 0.12, "O122": 0.07}}, {"eV": 1.24, "spin": "down", "filling": 0.0, "share_on_the_near_atoms": 0.83, "largest_shares": {"Hf213": 0.17, "Hf169": 0.13, "Hf208": 0.13, "O122": 0.07}}], "included_correction_for_periodic_images_eV": 0.04, "near_atoms_angstrom": {"Hf213": [0.06, -1.38, 1.81], "Hf208": [-1.28, -1.44, -1.46], "O122": [-2.29, 0.23, -0.8], "Hf169": [1.35, 1.95, -0.68], "O134": [-0.53, 2.44, 0.43], "O206": [-0.82, -2.43, 0.34], "O111": [2.0, -1.26, 1.19], "O210": [-1.26, 0.12, 2.37], "Hf128": [-2.11, 1.33, 1.0], "O139": [2.67, 0.42, -1.19], "O98": [0.04, 2.35, -2.18], "O188": [1.9, 2.34, 1.3], "O99": [0.31, -2.43, -2.37], "Hf191": [3.61, -1.08, -0.21], "O211": [1.06, -1.52, 3.61], "O166": [-3.78, -1.15, 1.13], "O112": [-2.83, -2.57, -1.53], "O217": [-1.4, -2.4, 3.06], "O171": [-2.85, 2.88, -0.93], "O119": [1.02, 4.09, -0.47], "As95": [-1.63, -0.23, -4.01], "O175": [3.08, 2.89, -1.24], "O129": [-2.46, 2.87, 2.34], "O121": [-4.16, 1.36, 0.81], "O157": [0.58, -3.94, 2.35]}}, "change of HSE06's formation energy in a cell of twice the area, eV": -0.01}, {"charge": "0", "formation_energy_eV": {"HSE06": 6.27, "HISS": 6.69, "r²SCAN": 6.57}, "in_HSE06": {"net_spin_moment_mu_B": 0, "atoms": [{"atom": "Hf213", "bonds_angstrom": {"O206": 1.981, "O111": 2.056, "O210": 2.111, "O211": 2.128, "O217": 2.204}, "iao_charge": 1.27, "iao_charge_in_the_clean_stack": 1.54}, {"atom": "Hf208", "bonds_angstrom": {"O112": 1.948, "O122": 2.061, "O206": 2.099, "O99": 2.099, "As95": 2.925}, "iao_charge": 1.3, "iao_charge_in_the_clean_stack": 1.53}, {"atom": "Hf169", "bonds_angstrom": {"O98": 2.034, "O175": 2.082, "O188": 2.093, "O139": 2.102, "O119": 2.208, "O134": 2.221}, "iao_charge": 1.44, "iao_charge_in_the_clean_stack": 1.58}, {"atom": "Hf128", "bonds_angstrom": {"O134": 2.007, "O210": 2.019, "O122": 2.099, "O121": 2.104, "O129": 2.17, "O171": 2.762}, "iao_charge": 1.36, "iao_charge_in_the_clean_stack": 1.56}], "distances_across_the_defect_angstrom": {"Hf213–Hf128": 3.33, "Hf213–Hf208": 3.34, "Hf208–Hf128": 3.53, "Hf169–Hf128": 3.74, "Hf208–Hf169": 4.19, "Hf213–Hf169": 4.21}, "largest_move_of_a_host_atom_angstrom": {"within 5 Å": 0.14, "beyond": 0.06}, "localised_orbitals": [{"eV": -0.32, "spin": "both", "filling": 1.0, "share_on_the_near_atoms": 0.89, "largest_shares": {"Hf213": 0.21, "Hf208": 0.16, "Hf128": 0.12, "Hf169": 0.1}}], "included_correction_for_periodic_images_eV": 0.0, "near_atoms_angstrom": {"Hf213": [0.03, -1.3, 1.75], "Hf208": [-1.22, -1.38, -1.35], "Hf169": [1.29, 1.91, -0.67], "Hf128": [-2.02, 1.19, 0.93], "O122": [-2.38, 0.28, -0.93], "O134": [-0.57, 2.48, 0.41], "O206": [-0.74, -2.49, 0.36], "O111": [2.0, -1.26, 1.18], "O210": [-1.27, 0.18, 2.51], "O139": [2.66, 0.4, -1.2], "O98": [0.02, 2.37, -2.19], "O188": [1.89, 2.32, 1.29], "O99": [0.32, -2.39, -2.36], "Hf191": [3.6, -1.07, -0.2], "O112": [-2.78, -2.54, -1.46], "O211": [1.06, -1.52, 3.59], "O166": [-3.7, -1.15, 1.19], "O217": [-1.39, -2.4, 3.03], "O119": [1.01, 4.09, -0.47], "O171": [-2.89, 2.94, -1.03], "As95": [-1.61, -0.22, -4.01], "O175": [3.04, 2.87, -1.24], "O129": [-2.43, 2.83, 2.29], "O121": [-4.11, 1.34, 0.8]}}, "change of HSE06's formation energy in a cell of twice the area, eV": 0.0}], "to_add_to_HSE06's_formation_energies_eV": {"with O from amorphous HfO₂ that is in equilibrium with the element Hf": -5.2}, "charges_tried_and_not_held": {"HSE06": {"−1": "the charge or a change of bonds went elsewhere in the stack"}}, "agreement_of_the_functionals": {"formation_energies_of_one_sign": "3 of 3"}, "run_times": ["r²SCAN relaxation in our DFT code, 10 runs (216 to 217 atoms): 143 to 2,367 s each on 16 vCPUs (AMD EPYC, Intel Xeon, Intel Xeon 6975P-C).", "search of the defect's forms with the learned potential PET-MAD, 2 runs (216 atoms): 250 to 283 s each on 16 vCPUs (AMD EPYC).", "r²SCAN single point with a search for lower states in our DFT code, 4 runs (216 to 217 atoms): 268 to 469 s each on 32 vCPUs (AMD EPYC, Intel Xeon).", "r²SCAN rough single points on the proposed forms in our DFT code, 4 runs (216 atoms): 50 to 222 s each on 16 vCPUs (AMD EPYC, Intel Xeon).", "r²SCAN relaxation in our DFT code, 4 runs (216 atoms): 283 to 1,050 s each on 32 vCPUs (AMD EPYC, Intel Xeon).", "relaxations with a learned potential, and not DFT, 6 runs (216 atoms): 8 to 18 s each on one shared H100.", "HSE06 relaxation in our DFT code, 5 runs (216 to 217 atoms): 416 to 2,541 s each on 32 vCPUs (AMD EPYC).", "HSE06 single point with a search for lower states in our DFT code, 7 runs (216 to 217 atoms): 73 to 185 s each on one H100.", "HISS single point with a search for lower states in our DFT code, 3 runs (216 atoms): 85 to 135 s each on one H100.", "HISS single point with a search for lower states in our DFT code (217 atoms): 97 s on one H200.", "TASK single point with a search for lower states in our DFT code, 3 runs (216 atoms): 22 to 36 s each on one H100.", "TASK single point with a search for lower states in our DFT code (217 atoms): 24 s on one H200.", "HSE06 relaxation in our DFT code (434 atoms): 2,775 s on 60 vCPUs (AMD EPYC).", "HSE06 relaxation in our DFT code, 3 runs (433 atoms): 76 to 166 s each on one H100."]}